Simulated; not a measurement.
{"formula": "Y2O2(CN2)", "space_group": "P-3m1", "property": "band gap", "method": {"name": "HSE06, without phonons or spin–orbit coupling, but for the values that name the coupling", "program": "dft"}, "notes": ["Coordinates of k are in the reciprocal axes of the conventional cell."], "structure": {"cell": {"a": 3.708, "c": 8.18}, "sites": [["Y", "2d", "1/3", "2/3", 0.3226], ["C", "1a", 0, 0, 0], ["O", "2d", "1/3", "2/3", 0.6033], ["N", "2c", 0, 0, 0.15]], "relaxed_in": "r²SCAN", "starting_structure": "a calculated one from the Materials Project"}, "values": {"band_gap_eV": 5.2, "gap_type": "direct", "valence_top_at": "Γ", "conduction_bottom_at": "Γ", "least_direct_gap_eV": 5.2, "band_gap_with_spin_orbit_eV": 5.2}, "ground_state": {"method": "r²SCAN", "program": "dft", "energy_above_hull_meV_per_atom": 0, "band_gap_eV": 4.37, "magnetic_order": "none"}, "notes_on_the_results": {"notes": ["The valence bands are as high at a point near k = (0.06, 0, 0.1), to within 0.01 eV.", "Spin–orbit coupling doesn't change the gap in r²SCAN on this structure, and so is taken not to change HSE06's."], "on_the_method": {"known_error": "In our tests on crystals other than halides to which it gave 4 to 6 eV, HSE06 missed 14 measured band gaps by 0.4 eV on average, nearly always too narrow, and 28 edges of absorption by as much, either way."}}, "run_times": {"this_property": ["HSE06 single point with band energies (7 atoms, 75 k-points, bands at 2 k-points): 16 s on 16 vCPUs (AMD EPYC).", "r²SCAN+SOC single point with band energies (7 atoms, 108 k-points, with a search for the band edges): 7 s on 16 vCPUs (AMD EPYC).", "Together these used 6.1 vCPU-minutes.", "Of these, the runs added for a study of the band edges with spin–orbit coupling used 1.9 vCPU-minutes."]}}